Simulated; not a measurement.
{"material": "Cmcm CaAg(001) on Pm-3m CuAu₃(110)", "family": "joints between two conductors", "design": {"substrate": "CuAu3", "film": "CaAg", "fit": 1}, "method": "One abrupt interface between two stoichiometric slabs in vacuum, at 0 K, with the film strained to the substrate. Indices are on the axes of each space group's standard setting. Each crystal was relaxed beforehand in r²SCAN+rVV10 in VASP. The learned potential PET-MAD ranked its faces and endings, and with D3 chose the arrangement, and but for magnetic metals and some other magnets set the film's thinning and inner displacements and each slab's far face, which DFT holds as they are. r²SCAN+rVV10 in our DFT code (PAW, 480 eV, dipole correction) relaxed up to 6 Å on each side of the interface, and the same atoms of each slab alone, for up to three pairs of endings. The values are those of the pair with the highest work of separation less the cost of its two cuts, which is the potential's less what the bare slabs gain in DFT.", "check_against_measurements": {"summary": "The works were compared with published values for 30 pairs. The 6 pairs of solid elements, whose values rest on estimated surface energies, were 0.27 J/m² off (root mean square), but the 24 of a metal on a carbide, nitride or boride, mostly measured as liquid drops and then raised by 28% (the median by which the solid metals' calculated surface energies exceed their liquids' measured surface tensions), were 1.3 J/m² too high on average, and their differences hardly beat predicting none (1.15 against 1.26 J/m²). The work functions of 41 faces, nearly all of elements, were 0.31 eV off, and 0.11 eV too low on average. Works between other compounds, and the distance, are unchecked. About a fifth of the library was added after this comparison: most of its magnets, ordered alloys and semimetals, every crystal of over 24 atoms, and those with Pr, Nd or a noble gas.", "properties": {"work of separation": {"bar": "missed, with an error in a change of 1.18 J/m², against a bar of 0.45 and 1.44 for predicting no change", "least_change_taken_as_resolved": "1.45 J/m²"}, "contact potential": {"bar": "missed, with an error in a change of 0.41 eV, against a bar of 0.30 and 0.82 for predicting no change", "least_change_taken_as_resolved": "0.45 eV"}}}, "warnings": ["Nothing tests how far the two crystals would react in time, or whether this interface could be grown. Other faces, endings or oxygen contents can give very different values."], "caution": "Some of these results are doubtful; see the notes after them.", "substrate": {"formula": "CuAu3", "space_group": "Pm-3m", "lattice_lengths_A": [3.999, 3.999, 3.999], "face": "(110)", "cells_in_the_ending": 1, "outer_planes_before_relaxing": "Au₂, CuAu at 1.4 Å, Au₂ at 2.8 Å", "on_the_relaxed_bare_face": "each element's outermost atom lies at a depth of 0.0 Å for Au and 1.3 Å for Cu", "bare_work_function_eV": 5.1}, "film": {"formula": "CaAg", "space_group": "Cmcm", "lattice_lengths_A": [3.979, 11.276, 4.695], "face": "(001)", "cells_in_the_ending": 1, "outer_planes_before_relaxing": "CaAg, CaAg at 2.3 Å", "on_the_relaxed_bare_face": "each element's outermost atom lies at a depth of 0.0 Å for Ca and 0.0 Å for Ag", "note": "The lattice lengths are the unstrained crystal's, and the bare levels the strained film's.", "bare_work_function_eV": 3.19}, "fit": "2 cells of CaAg(001) on 2 of CuAu₃(110), with [100] along [001], in 45.2 Å² and 60 atoms; the film is strained by +0.5% and +0.3% in the plane and −0.6% along its normal", "values": {"work_of_separation_J_per_m2": 2.67, "shortest_distance_across_A": 2.73, "contact_potential_eV": -1.92}, "standard_errors": {"work_of_separation_J_per_m2": 0.03, "contact_potential_eV": 0.11, "shortest_distance_across_A": 0.05}, "definitions": {"work_of_separation_J_per_m2": "The energy to part the interface into two relaxed slabs, with the film still strained.", "shortest_distance_across_A": "The shortest distance between an atom of the substrate and one of the film.", "contact_potential_eV": "The film's work function less the substrate's, on the bare faces that join.", "standard_errors": "Rough allowances for tied endings, a field in a slab, charge in r²SCAN's bands or a semimetal's gap on the k-mesh. They aren't statistical, and leave out the method's own error."}, "search": ["the learned potential PET-MAD, with D3's dispersion, relaxed 32 placings of 3 pairs of endings, and has a work of separation of 2.67 J/m² for this one", "CuAu₃ ends, before relaxing and in one cell of its face, in Au₂, CuAu at 1.4 Å, Au₂ at 2.8 Å", "CaAg ends, before relaxing and in one cell of its face, in CaAg, CaAg at 2.3 Å"], "other_endings": ["in the same DFT with CuAu₃ ending in Au, CuAu at 1.4 Å, Au₂ at 2.8 Å (the cut goes through a plane of Au₂, and leaves it partly filled, with Au), which ranks 0.06 J/m² behind: contact potential −1.69 eV and work of separation 2.72 J/m², with a bare work function of 4.88 eV for CuAu₃ and Ag–Au nearest across (its joined cell's furthest atom, of Ca, moved 0.92 Å)", "in the same DFT with CuAu₃ ending in CuAu, Au₂ at 1.4 Å, CuAu at 2.8 Å, which ranks 0.23 J/m² behind: contact potential −1.55 eV and work of separation 2.45 J/m², with a bare work function of 4.74 eV for CuAu₃ and Ag–Cu nearest across (its joined cell's furthest atom, of Au, moved 1.27 Å; less sure, for a rearranged joined cell)", "another pair of endings ties with the first, in this ranking or in the potential's alone, so its values could have come first"], "bonding": "shortest distance across 2.73 Å (Ag–Au, the film's atom first); contacts within 1.17 times their covalent radii and 0.7 Å of both atoms' shortest: Ag–Au 13.3 per nm² at 2.73–2.87 Å, Ca–Au 22.1 per nm² at 2.94–3.26 Å, Ag–Cu 2.2 per nm² at 3.00 Å", "structure": {"cell_A": [[3.999, 0.0, 0.0], [0.0, 11.31, 0.0], [0.0, 0.0, 38.4]], "symbols": "Cu Au Au Au Cu Au Au Au Cu Au Au Au Cu Au Au Au Cu Au Au Au Cu Au Au Au Cu Au Au Au Cu Au Au Au Cu Au Au Au Cu Au Au Au Ca Ag Ca Ag Ca Ag Ca Ag Ca Ag Ca Ag Ca Ag Ca Ag Ca Ag Ca Ag", "substrate_atoms": 40, "positions_from_the_learned_potential_A": [[0.0, 2.83, 7.47], [0.0, 11.31, 7.32], [2.0, 4.22, 8.49], [2.0, 1.44, 8.49], [3.99, 0.0, 10.04], [4.0, 2.83, 10.08], [2.0, 1.4, 11.41], [2.0, 4.25, 11.41], [0.0, 2.83, 12.84], [0.0, 0.0, 12.84], [2.0, 4.24, 14.25], [2.0, 1.41, 14.25], [4.0, 11.3, 15.63], [0.0, 2.85, 15.65], [2.0, 1.4, 17.03], [2.0, 4.29, 17.06], [0.0, 2.85, 18.44], [4.0, 11.23, 18.47], [1.99, 4.18, 19.86], [2.0, 1.47, 19.79], [0.0, 8.48, 7.47], [0.0, 5.65, 7.32], [2.0, 9.87, 8.49], [2.0, 7.09, 8.49], [3.99, 5.66, 10.04], [4.0, 8.48, 10.08], [2.0, 7.06, 11.41], [2.0, 9.91, 11.41], [0.0, 8.48, 12.84], [0.0, 5.66, 12.84], [2.0, 9.9, 14.25], [2.0, 7.07, 14.25], [4.0, 5.68, 15.67], [4.0, 8.46, 15.68], [1.99, 7.1, 17.17], [2.0, 9.88, 17.08], [3.99, 8.45, 18.59], [3.99, 5.74, 18.58], [1.99, 9.8, 20.01], [1.99, 7.02, 20.24], [1.97, 11.03, 31.08], [1.97, 2.9, 31.06], [3.97, 2.21, 28.84], [3.97, 10.34, 28.85], [1.97, 11.1, 26.55], [1.97, 2.97, 26.55], [3.97, 2.22, 24.45], [3.98, 10.24, 24.22], [4.0, 0.21, 21.52], [1.99, 2.73, 22.2], [3.97, 5.37, 31.08], [3.97, 8.55, 31.06], [1.97, 7.86, 28.84], [1.97, 4.68, 28.85], [3.97, 5.44, 26.55], [3.97, 8.63, 26.55], [1.98, 7.9, 23.96], [1.98, 4.67, 24.23], [3.98, 5.28, 21.79], [3.99, 8.49, 21.58]], "relaxed_positions_A": [[0.0, 2.83, 7.47], [0.0, 11.31, 7.32], [2.0, 4.22, 8.49], [2.0, 1.44, 8.49], [3.99, 0.0, 10.04], [4.0, 2.83, 10.08], [2.0, 1.4, 11.41], [2.0, 4.25, 11.41], [0.0, 2.83, 12.84], [0.0, 0.0, 12.84], [2.0, 4.24, 14.25], [2.0, 1.41, 14.25], [4.0, 11.29, 15.66], [-0.0, 2.85, 15.67], [2.0, 1.4, 17.03], [2.0, 4.3, 17.06], [-0.0, 2.85, 18.42], [4.0, 11.25, 18.48], [1.99, 4.19, 19.86], [2.0, 1.47, 19.8], [0.0, 8.48, 7.47], [0.0, 5.65, 7.32], [2.0, 9.87, 8.49], [2.0, 7.09, 8.49], [3.99, 5.66, 10.04], [4.0, 8.48, 10.08], [2.0, 7.06, 11.41], [2.0, 9.91, 11.41], [0.0, 8.48, 12.84], [0.0, 5.66, 12.84], [2.0, 9.9, 14.25], [2.0, 7.07, 14.25], [4.0, 5.68, 15.7], [4.0, 8.46, 15.68], [2.0, 7.1, 17.16], [2.0, 9.88, 17.07], [3.99, 8.46, 18.56], [3.99, 5.73, 18.57], [1.99, 9.8, 19.98], [1.99, 7.02, 20.21], [1.98, 11.06, 31.1], [1.98, 2.93, 31.08], [3.98, 2.24, 28.86], [3.98, 10.37, 28.87], [1.98, 11.13, 26.57], [1.98, 3.01, 26.57], [3.98, 2.22, 24.47], [3.98, 10.23, 24.25], [4.0, 0.2, 21.54], [1.99, 2.74, 22.21], [3.98, 5.4, 31.1], [3.98, 8.58, 31.08], [1.98, 7.89, 28.86], [1.98, 4.71, 28.87], [3.98, 5.47, 26.57], [3.98, 8.66, 26.57], [1.99, 7.9, 23.94], [1.98, 4.65, 24.26], [3.99, 5.27, 21.8], [3.99, 8.49, 21.56]], "largest_force_eV_per_A": 0.022}, "notes_on_the_results": {"warnings": ["The joined cell has rearranged, moving an atom of Ca in CaAg by 2.0 Å, and another search could end elsewhere."]}, "run_times": ["structure search with the learned potential PET-MAD and D3 (60 atoms): 183 s on 16 vCPUs (AMD EPYC).", "r²SCAN+rVV10 relaxation of a slab in our DFT code, 6 runs (40 to 60 atoms): 51 to 133 s each on 16 vCPUs (AMD EPYC, Intel Xeon).", "r²SCAN+rVV10 single point of a slab in our DFT code, 6 runs (40 to 60 atoms): 71 to 235 s each on 16 vCPUs (AMD EPYC, Intel Xeon).", "r²SCAN+rVV10 relaxation of a slab in our DFT code (20 atoms): 74 s on 16 vCPUs (AMD EPYC).", "r²SCAN+rVV10 single point of a slab in our DFT code (20 atoms): 55 s on 16 vCPUs (AMD EPYC)."]}